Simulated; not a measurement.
{"formula": "La2ThS5", "space_group": "Pnma", "property": "band gap", "method": {"name": "HSE06, without phonons or spin–orbit coupling, but for the values that name the coupling", "program": "dft", "known_error": "In our tests on 150 semiconductors to which it gave 1 to 4 eV, HSE06 missed the measured gap by 0.3 eV on average, and was up to about 1 eV too narrow in ionic ones."}, "notes": ["The change that spin–orbit coupling makes to the gap is from HSE06 made self-consistent with it."], "structure": {"cell": {"a": 12.184, "b": 8.385, "c": 7.647}, "sites": [["La", "8d", 0.1767, 0.001, 0.0227], ["Th", "4c", 0.0087, 0.25, 0.5721], ["S", "4c", 0.0022, 0.25, 0.9549], ["S", "4c", 0.1878, 0.25, 0.3324], ["S", "4c", 0.2847, 0.25, 0.8045], ["S", "8d", 0.0974, 0.5403, 0.6625]], "relaxed_in": "r²SCAN", "starting_structure": "a calculated one from the Materials Project"}, "values": {"band_gap_eV": 2.26, "gap_type": "direct", "valence_top_at": "Γ", "conduction_bottom_at": "Γ", "least_direct_gap_eV": 2.26, "band_gap_with_spin_orbit_eV": 2.21, "least_direct_gap_with_spin_orbit_eV": 2.21}, "ground_state": {"method": "r²SCAN", "program": "dft", "energy_above_hull_meV_per_atom": 0, "band_gap_eV": 1.8, "band_gap_with_spin_orbit_eV": 1.75, "magnetic_order": "none"}, "run_times": {"this_property": ["HSE06 single point with band energies (32 atoms, 18 k-points, bands at 6 k-points): 61 s on 32 vCPUs (AMD EPYC).", "HSE06 single point (32 atoms, 8 k-points): 24 s on 32 vCPUs (AMD EPYC).", "HSE06+SOC single point (32 atoms, 8 k-points): 5.9 min on 32 vCPUs (Intel Xeon).", "Together these used 3.9 vCPU-hours."]}}